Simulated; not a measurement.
{"formula": "C7H8ClN3O4", "space_group": "Cc", "property": "orbital make-up of the electronic states", "method": {"name": "r²SCAN+rVV10, with Löwdin's projections of the states", "program": "our DFT code", "known_error": "In our tests on 61 crystals, our DFT code and VASP agreed within 0.05 eV on a centre and 1 point on a share nine times in ten, but another choice of orbitals often changes a share by 10 to 60% of itself, and typically moves a centre by 0.1 eV, or by 0.3 for an early metal's d and 0.7 for a metal's p."}, "notes": ["Our DFT code projects the states on free atoms' orbitals, made orthogonal by Löwdin's method, and our own script averages over energy, so counts and shares are approximate.", "A shell's centre is the mean energy of the middle 80% of its filled states, over all its element's atoms, and its marks are the means around their 10% and 90% points. Its count includes its share of the bonds, so a formally empty shell has one too.", "Energies are from the valence-band top, and states are counted down to −12 eV. A shell may have gaps between its marks, so its centre is a mean and needn't be a level. Weight in a distant band can pull a mark far out, and the centre too.", "The shares of the highest filled and the lowest empty state are means over any states that are degenerate with them. Those within 0.3 eV can differ, since a flatter band nearby can outweigh that state.", "The rest of the states lies in shells that aren't named, such as most elements' outer s, or in no orbital, as between the atoms.", "The remaining notes are on the crystal's structure and ground state.", "In a crystal of molecules, the gap in r²SCAN+rVV10 was typically 35 to 45% narrower than by G₀W₀ in our tests."], "caution": "Some of these results are doubtful; see the notes after them.", "values": {"filled_shells": {"C 2p": {"electrons_per_atom": 2.5, "centre_eV": -5.53, "lower_mark_eV": -9.6, "upper_mark_eV": -1.6}, "H 1s": {"electrons_per_atom": 0.6, "centre_eV": -6.58, "lower_mark_eV": -10.0, "upper_mark_eV": -3.4}, "O 2p": {"electrons_per_atom": 4.5, "centre_eV": -3.77, "lower_mark_eV": -8.3, "upper_mark_eV": -1.3}, "N 2p": {"electrons_per_atom": 3.1, "centre_eV": -5.59, "lower_mark_eV": -9.1, "upper_mark_eV": -1.0}, "Cl 3p": {"electrons_per_atom": 5.1, "centre_eV": -2.79, "lower_mark_eV": -5.7, "upper_mark_eV": -1.7}}, "shares_within_0.3_eV_of_the_valence_band_top_percent": {"C 2p": 48, "N 2p": 41, "O 2p": 9, "the rest": 1}, "shares_within_0.3_eV_of_the_conduction_band_bottom_percent": {"O 2p": 39, "N 2p": 33, "C 2p": 25, "the rest": 3}, "shares_of_the_highest_filled_state_percent": {"C 2p": 48, "N 2p": 41, "O 2p": 9, "the rest": 1}, "shares_of_the_lowest_empty_state_percent": {"O 2p": 39, "N 2p": 34, "C 2p": 24, "the rest": 3}}, "structure": {"cell": {"a": 4.767, "b": 21.491, "c": 9.138, "beta": 102.88}, "sites": [["C", "4a", 0, 0.0632, 0], ["C", "4a", 0.0443, 0.1087, 0.1125], ["C", "4a", 0.1152, 0.3414, 0.4755], ["C", "4a", 0.2043, 0.376, 0.9916], ["C", "4a", 0.2582, 0.4341, 0.3834], ["C", "4a", 0.351, 0.3436, 0.6012], ["C", "4a", 0.4475, 0.3573, 0.1205], ["H", "4a", 0.0891, 0.4158, 0.0237], ["H", "4a", 0.2298, 0.1058, 0.205], ["H", "4a", 0.2146, 0.4698, 0.2979], ["H", "4a", 0.2604, 0.205, 0.8627], ["H", "4a", 0.2989, 0.1066, 0.7494], ["H", "4a", 0.2935, 0.3899, 0.8964], ["H", "4a", 0.3791, 0.3064, 0.6834], ["H", "4a", 0.4353, 0.2386, 0.0339], ["O", "4a", 0.1155, 0.0953, 0.6637], ["O", "4a", 0.1628, 0.0232, 0.3977], ["O", "4a", 0.4265, 0.0153, 0.1023], ["O", "4a", 0.4799, 0.3052, 0.1763], ["N", "4a", 0.0712, 0.3876, 0.3711], ["N", "4a", 0.207, 0.0152, 0.0006], ["N", "4a", 0.4283, 0.2054, 0.9538], ["Cl", "4a", 0.4512, 0.185, 0.433]], "relaxed_in": "r²SCAN+rVV10", "starting_structure": "a measured one from the Crystallography Open Database"}, "ground_state": {"method": "r²SCAN+rVV10", "program": "our DFT code", "energy_above_hull_meV_per_atom": 340, "magnetic_order": "none"}, "notes_on_the_results": {"notes": ["What a shell has below the lowest energy that is counted, as in the 2s bands of N, O and F, is left out, so its count can be short. That limit may run through a band here, so the marks and centres of H 1s may depend on it."]}, "run_times": {"this_property": ["Our DFT code, r²SCAN+rVV10 single point with density of states (46 atoms, 108 k-points, 1,008-point k-mesh for the density of states): 3.6 min on 16 vCPUs (AMD EPYC)."]}}